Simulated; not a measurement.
{"formula": "Rb2CrAs2", "space_group": "Ibam", "property": "band gap", "method": {"name": "HSE06, without phonons or spin–orbit coupling", "program": "dft", "known_error": "In our tests HSE06 and r²SCAN disagreed on which magnets are half-metals, as on Co₂MnSi and Co₂FeSi, and we have no test of one spin's gap against measurement."}, "notes": ["The run keeps the crystal's symmetry, so it could miss a gap that needs orbitals or charges to order.", "HSE06 exaggerates a metal's splitting of the spins, and can make a half-metal of one that really has no such gap, or no moments.", "The remaining notes are on the crystal's structure and ground state.", "r²SCAN puts the magnetic metals Cr, Fe and Co too low in energy beside many of their compounds, so one that has been made can seem unstable, most of all where that element is among its competing phases.", "r²SCAN+rVV10 can give a metal moments that are too large, or that the real one lacks, and can choose the wrong order."], "caution": "The crystal's structure or ground state is in some doubt; see the notes after the results.", "values": {"band_gap_eV": 0.0, "gap_of_one_spin_eV": 2.95}, "structure": {"cell": {"a": 7.346, "b": 13.675, "c": 6.394}, "sites": [["Rb", "8j", 0.1522, 0.3491, 0], ["Cr", "4a", 0, 0, 0.25], ["As", "8j", 0.1722, 0.0938, 0]], "relaxed_in": "r²SCAN+rVV10", "starting_structure": "a guess, made by putting other elements into another crystal's structure, and relaxing or resizing it with learned potentials"}, "ground_state": {"method": "r²SCAN+rVV10", "program": "dft", "energy_above_hull_meV_per_atom": 46, "band_gap_eV": 0.0, "magnetic_order": "ferromagnetic", "kind_of_order_is_decided_in_this_method": false}, "notes_on_the_results": {"notes": ["It is a half-metal in HSE06: the minority spin has a gap of 2.95 eV, with the Fermi level about 1.2 eV above the gap's lower edge.", "In r²SCAN+rVV10 it is a half-metal too.", "The remaining notes are on the crystal's structure and ground state.", "The magnetic order is undecided, since the lowest states are too close to rank with confidence."]}, "run_times": {"this_property": ["HSE06 single point with band energies (10 atoms, 48 k-points, bands at 6 k-points, spin-polarised): 58 s on 16 vCPUs (AMD EPYC).", "HSE06 single point (10 atoms, 48 k-points, spin-polarised): 38 s on 16 vCPUs (AMD EPYC).", "Together these used 26 vCPU-minutes."]}}